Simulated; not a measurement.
{"defect": "interstitial H", "place": "7.6 Å from the electrode's outer plane at interface 1, in the monoclinic ZrO₂", "stack": "monoclinic ZrO₂(010) between TiN(001) electrodes with 5.5 more O per nm²", "series": ["Interstitial H, in a stack of monoclinic ZrO₂(010) between TiN(001) electrodes with 5.5 more O per nm², by its depth"], "model": "The clean cell has 300 atoms and an area of 108 Å², with sides of 10.7 and 10.8 Å. It repeats the electrode and the oxide with no vacuum, so it's a shorted capacitor with two interfaces, whose outer planes of metal are 22.0 Å apart. The electrode is 5 atomic planes of rock-salt TiN(001). It's strained by +3.3% and −2.3% in the plane, to fit the oxide, which has r²SCAN's lattice. The oxide has 6 O atoms beyond its formula for each interface. From interface 1 to 2, its planes of 8 cations have 14, 16, 16, 16, 16, 16, 16 and 14 O atoms before, between and after them. The learned potential PET-MAD annealed its faces from 2200 K, with springs that kept the electrode whole and the layers from mixing. r²SCAN took the lowest of 3 such stacks, tried 14 local disturbances on it (none of the last round lowered it by over 0.06 eV), and relaxed its atoms and period. It is one model, and a real interface has many structures.", "method": "Plane-wave PAW DFT, with waves that fade out about a cutoff of 510 eV and end at 561, a shifted 2×2×1 k-mesh and 0.2 eV of Gaussian smearing, extrapolated to none. The meta-GGA r²SCAN and the screened hybrid HSE06 each relaxed all the atoms, and the meta-GGA LAK is a single point on r²SCAN's structures. Each functional's last run had a search for lower electronic states, and a free spin unless a note says otherwise. A hybrid gives the oxide the widest gap of these, and is the least suited to the metal. The learned potential PET-MAD relaxed 26 starts at this site. r²SCAN relaxed 3 of the resulting forms, and then the lowest with its ions moved as for a higher and a lower charge. HSE06 began from r²SCAN's lowest, from any near rival of another charge, and with those moves if a level lay near the Fermi level. Before r²SCAN's lowest form was chosen, another learned potential relaxed 64 distortions of the best so far, and r²SCAN relaxed 3 of the new forms that it gave. The lattice is the clean stack's. Every formation energy includes r²SCAN's step to a 4×4×1 mesh, which is +0.06 eV. The oxide's band edges are its bulk's in the same functional, lined up by the potential at its inner atoms. The cell is neutral, so any charge on the defect comes from the electrodes, whose Fermi level sets it. Every value is for this cell's 9.2 × 10¹³ defects per cm², with no correction to a lone defect. Inside the oxide that density favours smaller charges, lowers a positive defect's levels and raises a negative one's. No value has vibrations or temperature.", "known_errors": "Against 10 measured barriers for electrons, in stacks with stoichiometric interfaces, HSE06 was 1.34 eV off on average (42% of their size), mostly too low. That failed our check, as it did no better between like cases than predicting no change. Against 8 measured barriers for electrons, in stacks with oxidised interfaces, HSE06 was 0.80 eV off on average (25% of their size), mostly too low. That failed our check, as it did no better between like cases than predicting no change. A defect's shift of the barrier had the measured sign in 9 of 9 cases in HSE06, as a median over sites, though 7 of those medians were under 0.1 eV. No formation energy or size of a shift was checked. Where this model's barriers differ from a real gate's, a defect inside the oxide can take another charge there, and its energy differs by about its charge times that. In r²SCAN, doubling the cell's area (at one k-point) lowered the formation energies of charged defects inside the oxide by 0.07 to 0.21 eV in HfO₂ (four cases, averaging 3.5% of their mean size) and by 0.4 to 0.5 eV in SiO₂ (three, 23%). It moved two in amorphous Al₂O₃ by −0.1 and +0.7 eV, the second of which had rebuilt the small cell's glass, and two at an interface by up to 0.06 eV. A harder search, from other random starts, agreed within 0.02 eV in 22 of 23 sampled cases, and lowered one O vacancy in a glass by 1.4 eV (23%). Both used only PET-MAD. Further starts from another learned potential lowered 5 of 50 cases by over 0.1 eV, by a median of 0.4 eV (19%) and up to 4.8, and the method says whether this case had those. No search annealed, so a lower form can still be missed, above all in a glass.", "notes": ["Only places within 3 to 4 Å of one void were tried."], "conventions": "A formation energy exchanges atoms with H₂ molecules. Edges and peaks count from the Fermi level, and the near atoms' places from the defect, with z rising through the oxide from interface 1 to 2. The barrier runs from the Fermi level to the oxide's conduction edge, and HSE06's is for its own relaxed stack. The bands' shift fades towards a far electrode because the two are shorted. A peak is one in the density of Kohn–Sham states on the oxide's atoms near the defect, between −5 and +2.8 eV, and isn't a charge transition level. An orbital of both spins that lay wholly on those atoms would count as two states. The defect's charge state counts from the clean site, and is inferred from the count of electrons, the spin and the electrode's gain of Bader electrons, where those agree. Other charge states are given if they were found within 0.7 eV in r²SCAN, or 0.35 in HSE06. The electrode's gain is a tenth to four fifths of the charge, since the oxide's polarisation offsets part of it, and its outer layer can take part.", "formation_energy_eV": {"HSE06": 0.85, "LAK": 0.93, "r²SCAN": 0.83}, "inferred_charge_state": {"HSE06": "+1", "LAK": "+1", "r²SCAN": "+1"}, "electron_barrier_of_the_clean_interface_eV": {"HSE06": 1.65, "LAK": 1.42, "r²SCAN": 1.39}, "agreement_of_the_functionals": {"formation_energy": "the same sign in all, with a spread of 0.10 eV, or 11% of its mean size"}, "relaxed_structure": {"HSE06": {"bonds_angstrom": {"H301": {"O163": 0.96}}, "largest_move_of_a_host_atom_angstrom": {"within 5 Å": 0.16, "beyond": 0.08}, "near_atoms_angstrom": {"H301": [0.0, 0.0, 0.0], "O163": [0.33, -0.57, -0.7], "O171": [-0.93, 1.82, -0.46], "O188": [1.39, -0.1, 1.69], "O175": [-2.29, -0.7, -0.17], "Zr155": [0.53, 1.12, -2.13], "Zr180": [1.43, -1.92, 0.66], "O168": [1.73, 1.93, -0.56], "Zr183": [-2.27, 1.0, 1.06], "Zr159": [-1.35, -1.81, -1.59], "O199": [-1.27, -0.11, 2.46], "O170": [-0.11, -3.09, -0.48], "O176": [3.04, -0.74, -0.19], "O151": [-0.94, -0.18, -3.01], "O189": [-0.78, 2.36, 2.09], "Zr177": [0.51, 3.26, 0.61], "Zr203": [0.45, 0.96, 3.19]}}, "r²SCAN": {"bonds_angstrom": {"H301": {"O163": 0.97}}, "largest_move_of_a_host_atom_angstrom": {"within 5 Å": 0.16, "beyond": 0.08}}}, "other_minima_without_the_electronic_search": {"r²SCAN": [{"eV_higher": 0.06, "bonded_to": "one O"}, {"eV_higher": 0.14, "bonded_to": "one O"}, {"eV_higher": 0.57, "bonded_to": "one O and one Zr"}, {"eV_higher": 1.07, "bonded_to": "three Zr"}]}, "electrons": {"HSE06": {"oxide_edges_nearest_the_defect_in_the_clean_stack_eV": {"valence": -3.54, "conduction": 1.67}, "those_edges_as_the_layer_of_defects_shifts_them_eV": {"valence": -3.77, "conduction": 1.44}, "peaks_that_it_adds_in_that_gap": "none found", "bader_electrons_gained_by_the_electrode": 0.39, "bader_charges": {"H301": 0.59, "O163": -1.32}, "their_changes_from_the_clean_stack": {"O163": 0.02}, "spin_on_the_near_atoms_muB": 0.0, "shift_of_the_oxide's_bands_eV_by_distance_from_that_interface": {"4 Å": -0.16, "8 Å": -0.25, "12 Å": -0.2, "15 Å": -0.14, "18 Å": -0.07}}, "LAK": {"oxide_edges_nearest_the_defect_in_the_clean_stack_eV": {"valence": -2.82, "conduction": 1.46}, "those_edges_as_the_layer_of_defects_shifts_them_eV": {"valence": -3.05, "conduction": 1.23}, "peaks_that_it_adds_in_that_gap": "none found", "bader_electrons_gained_by_the_electrode": 0.38, "bader_charges": {"H301": 0.58, "O163": -1.31}, "their_changes_from_the_clean_stack": {"O163": 0.02}, "spin_on_the_near_atoms_muB": 0.0, "shift_of_the_oxide's_bands_eV_by_distance_from_that_interface": {"4 Å": -0.16, "8 Å": -0.24, "12 Å": -0.19, "15 Å": -0.12, "18 Å": -0.06}}, "r²SCAN": {"oxide_edges_nearest_the_defect_in_the_clean_stack_eV": {"valence": -2.72, "conduction": 1.43}, "those_edges_as_the_layer_of_defects_shifts_them_eV": {"valence": -2.95, "conduction": 1.2}, "peaks_that_it_adds_in_that_gap": "none found", "bader_electrons_gained_by_the_electrode": 0.37, "bader_charges": {"H301": 0.59, "O163": -1.3}, "their_changes_from_the_clean_stack": {"O163": 0.01}, "spin_on_the_near_atoms_muB": 0.0, "shift_of_the_oxide's_bands_eV_by_distance_from_that_interface": {"4 Å": -0.16, "8 Å": -0.24, "12 Å": -0.19, "15 Å": -0.13, "18 Å": -0.06}}}, "run_times": ["search of the defect's forms with the learned potential PET-MAD (301 atoms): 369 s on 16 vCPUs (AMD EPYC).", "relaxation with r²SCAN (300 atoms): 106 s on 16 vCPUs (AMD EPYC).", "single point with r²SCAN, 2 runs (300 atoms): 220 to 576 s each on 32 vCPUs (AMD EPYC).", "relaxation with r²SCAN, 5 runs (301 atoms): 708 to 1,130 s each on 32 vCPUs (AMD EPYC 9755).", "relaxations with a learned potential, and not DFT (301 atoms): 17 s on one shared H100.", "relaxation with r²SCAN, 3 runs (301 atoms): 22 to 30 s each on one H100.", "single point with r²SCAN, 2 runs (301 atoms): 20 to 56 s each on one H100.", "single point with HSE06 (300 atoms): 459 s on one H200.", "relaxation with HSE06 (300 atoms): 44 s on one H200.", "single point with HSE06, 2 runs (300 to 301 atoms): 235 to 285 s each on one H100.", "relaxation with HSE06 (301 atoms): 59 s on one H100.", "single point with LAK (300 atoms): 577 s on 32 vCPUs (AMD EPYC).", "single point with LAK (301 atoms): 51 s on one H100."]}